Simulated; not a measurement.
{"formula": "Ca2PtGe", "space_group": "Amm2", "property": "Bader charges", "method": {"name": "r²SCAN, with Bader's analysis of the density", "program": "our DFT code", "known_error": "In our tests on over 100 crystals, our DFT code's and VASP's mean charges of an element differed by 0.01 e in the median, and by about 0.3 e at most, in perchlorates, where our DFT code's match a calculation with all the electrons."}, "notes": ["A Bader charge is not an oxidation state: in a salt it's usually smaller, and in an alloy it also counts how the atoms share the space.", "Our own script averages the atoms' charges, and gives any maximum of the density on a bond between two like atoms of a non-metal or metalloid to those atoms.", "Electrons between the atoms, as in an electride, count as an atom's unless the density has a maximum there.", "The values leave out spin–orbit coupling."], "values": {"mean_charges_e": {"Ca": 1.38, "Pt": -1.77, "Ge": -0.99}, "mean_basin_volumes_Å3": {"Ca": 15.3, "Pt": 37.0, "Ge": 31.8}}, "structure": {"cell": {"a": 4.443, "b": 4.491, "c": 9.979}, "sites": [["Ca", "2a", 0, 0, 0], ["Ca", "2b", 0.5, 0, 0.2902], ["Pt", "2a", 0, 0, 0.7007], ["Ge", "2b", 0.5, 0, 0.5955]], "relaxed_in": "r²SCAN", "starting_structure": "a calculated one from the Alexandria database"}, "ground_state": {"method": "r²SCAN", "program": "our DFT code", "energy_above_hull_meV_per_atom": 70, "magnetic_order": "none"}, "run_times": {"this_property": ["Our DFT code, r²SCAN single point with Bader charges (4 atoms, 2,200 k-points): 41 s on 4 vCPUs (Intel Xeon)."]}}